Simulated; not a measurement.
{"formula": "Ag2MnCr2S6", "space_group": "C2/m", "property": "relaxed structure and formation energy", "method": {"name": "r²SCAN", "program": "dft", "known_error": "On compounds other than oxides and halides in our tests, it missed measured formation enthalpies by 0.06 eV per atom and volumes by 1.6% on average. Its competing phases and elements may have used any of our builds. Put on one zero, their energies agreed within 0.13 meV per atom in nine of ten, but about one magnetic run in fifty ended in another state."}, "notes": ["A learned potential took the relaxation's first steps, and DFT finished it. No distortion of lower symmetry was looked for, except any that an order of spins or orbitals brings, so the crystal may be unstable against one.", "The hull is built from a list of measured and predicted phases of these elements, in the same method. Most of those were relaxed by a learned potential and then loosely by DFT, which in a few left the potential's cell as it was.", "In our tests the cohesive energies of 22 transition metals missed by 0.4 eV per atom on average, and a compound carries its elements' errors in proportion.", "A label such as S1 counts that element's sites, in the structure's order.", "Our list of phases has no other structure of this formula, so none was compared.", "A non-collinear magnetic order, of which none was calculated, may be lower.", "Its gap is called direct or indirect in the zone of the magnetic cell, which is twice as large as the crystal's primitive cell and folds its bands.", "r²SCAN can choose the wrong magnetic order, or give one to a crystal that really has none."], "caution": "Some of these results are doubtful; see the notes after them.", "structure": {"cell": {"a": 6.039, "b": 10.418, "c": 7.238, "beta": 98.15}, "sites": [["Ag", "4g", 0, 0.1524, 0], ["Mn", "2c", 0, 0, 0.5], ["Cr", "4h", 0, 0.3385, 0.5], ["S", "4i", 0.356, 0, 0.6825], ["S", "8j", 0.1337, 0.165, 0.3228]], "relaxed_in": "r²SCAN", "before_relaxation": {"source": "a calculated one from the Alexandria database", "space_group": "C2/m", "cell": {"a": 6.044, "b": 10.458, "c": 7.447, "beta": 102.56}, "sites": [["Ag", "4g", 0, 0.1539, 0], ["Mn", "2c", 0, 0, 0.5], ["Cr", "4h", 0, 0.3391, 0.5], ["S", "4i", 0.3741, 0, 0.6782], ["S", "8j", 0.1176, 0.1655, 0.3263]]}}, "values": {"formation_energy_eV_per_atom": -0.73, "energy_above_hull_meV_per_atom": 35, "cohesive_energy_eV_per_atom": 3.79, "band_gap_eV": 0.77, "gap_is_direct": false, "least_direct_gap_eV": 0.98, "density_g_per_cm3": 4.18, "volume_Å3_per_atom": 20.49, "magnetic_order": "antiferromagnetic", "kind_of_order_is_decided_in_this_method": true, "net_moment_μB_per_formula_unit": 0.0, "dimensions_of_bonding": 3, "is_polar": false, "nearest_neighbours_Å": {"Ag–S": 2.36, "Mn–S": 2.36, "Cr–S": 2.38}, "neighbours": {"Ag": "2 S at 2.36 Å (174° apart) and 1 Ag at 3.18 Å", "Mn": "6 S at 2.36 Å [MnS₆ octahedron, angles 86 to 94°]", "Cr": "6 S (2 at 2.38, 2 at 2.39 and 2 at 2.42 Å) [CrS₆ octahedron, angles 83 to 96°]", "S1": "1 Mn at 2.36 Å and 2 Cr at 2.38 Å", "S2": "1 Mn at 2.36 Å, 1 Ag at 2.36 Å and 2 Cr at 2.39 and 2.42 Å"}, "shortest_distances_of_other_pairs_Å": {"Cr–Cr": 3.36, "Mn–Cr": 3.46, "Ag–Mn": 3.95}, "lowest_mixture_of_other_formulas": [{"formula": "AgMnCrS4", "space_group": "Imma", "share_of_atoms": 0.636, "formation_energy_eV_per_atom": -0.776, "structure_is_by_analogy": true}, {"formula": "AgCrS2", "space_group": "R-3m", "share_of_atoms": 0.364, "formation_energy_eV_per_atom": -0.744, "structure_is_by_analogy": true}], "energy_above_that_mixture_meV_per_atom": 35}, "notes_on_the_results": {"notes": ["Through its 6 S, Mn shares edges with 6 Cr. Through its 6 S, Cr shares edges with 3 Mn and 3 Cr. That count leaves out Ag.", "The formation energy is relative to fcc Ag, antiferromagnetic δ-Mn (lower in r²SCAN than its usual form), antiferromagnetic bcc Cr and orthorhombic S₈.", "The AgCrS₂ in the mixture lies 14 meV per atom below a measured form, which is in space group R3m (COD 1534298).", "Without a U, the gap in r²SCAN of a compound with moments on an open d shell can be several times too narrow."]}, "run_times": {"relaxation_and_ground_state": ["The learned potential PET-OMat, first guess at the structure, which DFT may not use (11 atoms): 13 s on 4 vCPUs (AMD EPYC).", "r²SCAN single point, 8 runs (11 atoms, spin-polarised): from 15 s to 28 s (both of those: 84 k-points, light settings) on 4 vCPUs (AMD EPYC), summing to 2.7 min.", "r²SCAN single point, 18 runs (spin-polarised): from 11 s (22 atoms, 42 k-points, light settings) to 57 s (22 atoms, 96 k-points) on 16 vCPUs (AMD EPYC), summing to 5.9 min.", "r²SCAN relaxation, 4 runs (spin-polarised): from 9 s (11 atoms, 84 k-points, 2 steps) to 59 s (11 atoms, 84 k-points, 6 steps) on 16 vCPUs (AMD EPYC), summing to 2.1 min.", "r²SCAN single point with band energies, 3 runs (22 atoms, 96 k-points, spin-polarised): from 23 s (bands at 11 k-points) to 64 s (bands at 97 k-points) on 16 vCPUs (AMD EPYC), summing to 2.0 min.", "Together these used 2.9 vCPU-hours."]}}